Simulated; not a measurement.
{"formula": "Mn2CuZn6", "space_group": "P6/mmm", "property": "magnetocrystalline anisotropy and orbital moments", "method": {"name": "r²SCAN with spin–orbit coupling, in the projected form, by second variation, summed by tetrahedra", "program": "dft", "known_error": "On 20 ferromagnetic metals in our tests, given their measured structures and orders, it had the measured easy direction for 16 and the anisotropy constant within a factor of two for 10, but another order can reverse its sign. r²SCAN has no unique form for spins that can tilt. On 60 random magnets with small cells, in the DFT code but with smearing, older PAW data and coarser k-meshes, the spin–orbit part in its multicollinear form, which we trust less, differed from the projected form's by a median of 21%, and had the other sign for 6. In the projected form, second variation came within 10% of self-consistent runs for 56 of the 58 of those that had both."}, "notes": ["These values belong to the calculated collinear order, which may well not be the real one, and another order would have others.", "The anisotropy is for 0 K, and includes the dipolar energy. We haven't tested the orbital moments against measurements.", "The remaining notes are on the crystal's structure and ground state.", "r²SCAN can give a metal moments that are too large, or that the real one lacks, and can choose the wrong order."], "caution": "The crystal's structure or ground state is in some doubt; see the notes after the results.", "values": {"anisotropy_constant_MJ_per_m3": 0.27, "anisotropy_energy_meV_per_magnetic_atom": 0.11, "easy_axis": "c", "hard_axis": "b", "direction_is_clear_of_the_k_point_error": true, "orbital_moments_μB": {"spins along c": {"Mn": 0.008}, "spins along [210]": {"Mn": 0.008}}}, "structure": {"cell": {"a": 7.309, "c": 2.699}, "sites": [["Mn", "2c", "1/3", "2/3", 0], ["Cu", "1a", 0, 0, 0], ["Zn", "6k", 0.3313, 0, 0.5]], "relaxed_in": "r²SCAN", "starting_structure": "a calculated one from the Alexandria database"}, "ground_state": {"method": "r²SCAN", "program": "dft", "energy_above_hull_meV_per_atom": 41, "magnetic_order": "antiferromagnetic"}, "notes_on_the_results": {"notes": ["In the calculated order, spins are parallel out to 2.70 Å, and opposed in 2/3 of the Mn–Mn pairs at 4.22 Å and in 2/3 at 5.01 Å. The real crystal's pattern can be another.", "Spin–orbit coupling is added to the collinear state by second variation. In r²SCAN the spin moments within atomic spheres are Mn ±3.81; Zn ±0.03 and 0.00 μB.", "The easiest direction is c. Spins along [210] cost 0.106 meV per magnetic atom more, and along b, the hardest, 0.140. The barrier between the first two is K = 0.273 MJ/m³, to within about 0.004 from the k-points and how they are summed. The order has less symmetry than the crystal, and this is for the domain whose spins are reversed by the shortest step along [110] and kept by that along b.", "In meV per magnetic atom, the energy along [210] less that along c is made of −0.022 from spin–orbit coupling in second variation with smearing, +0.000 from removing the smearing and +0.128 from the dipolar fields between the atoms (without a sample's shape). Half the change in each element's spin–orbit energy is Mn −0.011, Cu +0.004, Zn −0.016. That splits what two elements cause together equally between them, and would add up to the first part if second order were exact.", "Orbital moments are means over a site's atoms, projected on orthogonalised (Löwdin) atomic orbitals, in second variation, and positive where parallel to the atom's spin.", "The dipolar part is summed over the spin density of the run without spin–orbit coupling. It leaves out each atom's field on itself, taking an atom to be all the points that lie nearest to it. With touching spheres as the atoms, it would be +0.126 meV per magnetic atom, in place of +0.128.", "In its projected form, r²SCAN sees the spin density only along the direction that is being tested, so a tilt of the spins away from that direction has no exchange field.", "The finest k-mesh has 1,536 points. The directions' energies are summed on it by tetrahedra, which have no smearing but converge more slowly with the k-mesh. The density, the spin and orbital moments and the elements' shares have a Gaussian smearing of 0.1 eV. The PAW data and the cutoff, of 528 eV, are the defaults of the DFT code.", "The remaining notes are on the crystal's structure and ground state.", "In its magnetic order, a distortion strains the crystal by up to 0.2%, which is averaged out in the structure that is given."]}, "run_times": {"this_property": ["r²SCAN single point (18 atoms, 192 k-points, spin-polarised): 43 s on 8 vCPUs (Intel Xeon).", "NumPy and SciPy, dipolar sum over the spin density: 15 s on 8 vCPUs (Intel Xeon).", "r²SCAN single point with force-theorem magnetic anisotropy, continued from the converged state (18 atoms, 192 k-points, 1,536-point k-mesh for the non-self-consistent bands, spin-polarised): 12 min on 8 vCPUs (Intel Xeon).", "Together these used 1.7 vCPU-hours."]}}